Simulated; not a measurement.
{"formula": "BaLa4Cu4FeO13", "space_group": "P4/m", "property": "relaxed structure and formation energy", "method": {"name": "r²SCAN", "program": "dft", "known_error": "On oxides and halides in our tests, it missed measured formation enthalpies by 0.07 eV per atom and volumes by 1% on average. Its competing phases and elements may have used any of our builds. Put on one zero, their energies agreed within 0.13 meV per atom in nine of ten, but about one magnetic run in fifty ended in another state."}, "notes": ["A learned potential took the relaxation's first steps, and DFT finished it. No distortion of lower symmetry was looked for, except any that an order of spins or orbitals brings, so the crystal may be unstable against one.", "The hull is built from a list of measured and predicted phases of these elements, in the same method. Most of those were relaxed by a learned potential and then loosely by DFT, which in a few left the potential's cell as it was.", "In our tests the cohesive energies of 22 transition metals missed by 0.4 eV per atom on average, and a compound carries its elements' errors in proportion.", "The states at the Fermi level are averaged over about 0.1 eV.", "A label such as O1 counts that element's sites, in the structure's order.", "Our list of phases has no other structure of this formula, so none was compared.", "r²SCAN binds monovalent Cu in oxides too weakly against divalent Cu and the metal, by about 0.1 eV for each Cu atom in our test against measurement. So it makes Cu₂O unstable against CuO and Cu, though the real one is stable.", "Without a U, r²SCAN can turn an insulating oxide or halide with moments into a metal.", "r²SCAN can give a metal moments that are too large, or that the real one lacks, and can choose the wrong order."], "values": {"formation_energy_eV_per_atom": -2.393, "energy_above_hull_meV_per_atom": 0, "cohesive_energy_eV_per_atom": 5.65, "band_gap_eV": 0.0, "states_at_fermi_level_per_eV_per_atom": 0.2, "unenhanced_sommerfeld_coefficient_mJ_per_K2_per_mol_of_atoms": 0.47, "density_g_per_cm3": 6.96, "volume_Å3_per_atom": 12.56, "magnetic_order": "antiferromagnetic", "kind_of_order_is_decided_in_this_method": true, "net_moment_μB_per_formula_unit": 0.0, "dimensions_of_bonding": 3, "is_polar": false, "nearest_neighbours_Å": {"Cu–O": 1.87, "Fe–O": 1.96, "La–O": 2.47, "Ba–O": 2.95}, "neighbours": {"Ba": "12 O (8 at 2.95 and 4 at 3.04 Å) [BaO₁₂ cuboctahedron]", "La": "10 O at 2.47 to 2.90 Å", "Cu": "5 O (4 at 1.87 to 1.96 and 1 at 2.30 Å) [CuO₅ square pyramid]", "Fe": "6 O (2 at 1.96 and 4 at 1.97 Å) [FeO₆ octahedron]", "O1": "2 Fe at 1.96 Å (180° apart) and 4 La at 2.70 Å", "O2": "2 Cu at 1.96 Å (174° apart), 3 La (1 at 2.59, 1 at 2.66 and 1 at 2.70 Å) and 1 Ba at 3.04 Å", "O3": "2 Cu at 1.87 and 2.30 Å, 2 La at 2.47 Å and 2 Ba at 2.95 Å", "O4": "1 Cu at 1.89 Å, 1 Fe at 1.97 Å (Cu–O–Fe 164°) and 4 La (2 at 2.58 and 2 at 2.90 Å)"}, "shortest_distances_of_other_pairs_Å": {"La–Cu": 3.26, "Cu–Cu": 3.28, "La–Fe": 3.33, "Ba–Cu": 3.54, "Ba–La": 3.7, "La–La": 3.82, "Cu–Fe": 3.82, "Ba–Ba": 3.91, "Fe–Fe": 3.91}, "lowest_mixture_of_other_formulas": [{"formula": "La2CuFeO6", "space_group": "P2_1/c", "share_of_atoms": 0.435, "formation_energy_eV_per_atom": -2.553, "structure_is_by_analogy": true}, {"formula": "La2CuO4", "space_group": "I4/mmm", "share_of_atoms": 0.228, "formation_energy_eV_per_atom": -2.874, "structure_is_from": "the Materials Project"}, {"formula": "Ba2LaCu4O8", "space_group": "Cmmm", "share_of_atoms": 0.163, "formation_energy_eV_per_atom": -1.875, "structure_is_by_analogy": true}, {"formula": "Ba2LaCu3O6", "space_group": "P4/mmm", "share_of_atoms": 0.13, "formation_energy_eV_per_atom": -2.101, "structure_is_from": "the Materials Project"}, {"formula": "CuO", "space_group": "C2/c", "share_of_atoms": 0.043, "formation_energy_eV_per_atom": -0.771, "structure_is_from": "the Materials Project"}], "energy_above_that_mixture_meV_per_atom": -14}, "structure": {"cell": {"a": 8.592, "c": 3.913}, "sites": [["Ba", "1a", 0, 0, 0], ["La", "4j", 0.2119, 0.3745, 0], ["Cu", "4k", 0.0888, 0.669, 0.5], ["Fe", "1d", 0.5, 0.5, 0.5], ["O", "1c", 0.5, 0.5, 0], ["O", "4j", 0.0883, 0.6578, 0], ["O", "4k", 0.1062, 0.234, 0.5], ["O", "4k", 0.2783, 0.558, 0.5]], "relaxed_in": "r²SCAN", "before_relaxation": {"source": "a calculated one from the Open Quantum Materials Database", "space_group": "P4/m", "cell": {"a": 8.558, "c": 3.916}, "sites": [["Ba", "1a", 0, 0, 0], ["La", "4j", 0.2119, 0.3743, 0], ["Cu", "4k", 0.0873, 0.6702, 0.5], ["Fe", "1d", 0.5, 0.5, 0.5], ["O", "1c", 0.5, 0.5, 0], ["O", "4j", 0.0865, 0.6578, 0], ["O", "4k", 0.1086, 0.2339, 0.5], ["O", "4k", 0.2768, 0.5576, 0.5]]}}, "notes_on_the_results": {"notes": ["Through its 12 O, Ba shares faces with 2 Ba, 4 La and 8 Cu, and corners with 12 La. Through its 10 O, La shares faces with 1 Ba, 4 La, 2 Cu and 2 Fe, edges with 1 La and 4 Cu, and corners with 3 Ba and 7 La. Through its 5 O, Cu shares faces with 2 Ba and 2 La, edges with 4 La, and corners with 4 Cu (Cu–O–Cu 174°) and 1 Fe. Through its 6 O, Fe shares faces with 8 La, and corners with 4 Cu and 2 Fe (Fe–O–Fe 180°).", "The formation energy is relative to bcc Ba, double hcp La, fcc Cu, ferromagnetic bcc Fe and O₂ molecules.", "Its Fermi level lies about 0.3 eV below a gap of about 0.5 eV, with 2 holes between them for every 46 atoms."]}, "run_times": {"relaxation_and_ground_state": ["The learned potential PET-OMat, first guess at the structure, which DFT may not use (23 atoms): 9 s on 4 vCPUs (Intel Xeon).", "r²SCAN single point, 3 runs (23 atoms): from 17 s (90 k-points, light settings) to 42 s (32 k-points, spin-polarised) on 4 vCPUs, summing to 76 s.", "r²SCAN single point, 23 runs (spin-polarised): from 10 s (23 atoms, 108 k-points, light settings) to 56 s (23 atoms, 90 k-points, light settings) on 16 vCPUs (AMD EPYC), summing to 7.8 min.", "r²SCAN single point (23 atoms, 288 k-points, spin-polarised): 4 s on one H100 GPU.", "r²SCAN relaxation (23 atoms, 126 k-points, spin-polarised, 6 steps): 69 s on 4 vCPUs (Intel Xeon 6975P-C).", "r²SCAN relaxation (46 atoms, 81 k-points, spin-polarised, 5 steps): 61 s on 16 vCPUs (AMD EPYC).", "r²SCAN single point with band energies (46 atoms, 160 k-points, bands at 61 k-points, spin-polarised): 86 s on 16 vCPUs (AMD EPYC).", "Together these used 2.9 vCPU-hours and 4 s of an H100."]}}